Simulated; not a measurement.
{"formula": "Y2W4Ni3C3", "space_group": "C2/c", "property": "relaxed structure and formation energy", "method": {"name": "r²SCAN", "program": "our DFT code", "known_error": "On magnetic metals in our tests, it missed measured formation enthalpies by 0.08 eV per atom and volumes by 2% on average. Its competing phases and elements may have used any of our builds. Put on one zero, their energies agreed within 0.13 meV per atom in nine of ten, but about one magnetic run in fifty ended in another state."}, "notes": ["A learned potential took the relaxation's first steps, and DFT finished it. No distortion of lower symmetry was looked for, except any that an order of spins or orbitals brings, so the crystal may be unstable against one.", "The values with spin–orbit coupling rest on a further run, with no atom moved and the spins started along c. All the others leave it out. In our tests on six compounds, our DFT code and VASP differed by 0.01 eV per atom on average in the coupling's effect on the formation energy.", "The hull is built from a list of measured and predicted phases of these elements, in the same method. Most of those were relaxed by a learned potential and then loosely by DFT, which in a few left the potential's cell as it was.", "In our tests the cohesive energies of 22 transition metals missed by 0.4 eV per atom on average, and a compound carries its elements' errors in proportion.", "The states at the Fermi level are averaged over about 0.1 eV.", "A label such as W1 counts that element's sites, in the structure's order.", "Our list of phases has no other structure of this formula, so none was compared."], "caution": "Some of these results are doubtful; see the notes after them.", "values": {"formation_energy_eV_per_atom": -0.2, "energy_above_hull_meV_per_atom": 88, "cohesive_energy_eV_per_atom": 6.61, "band_gap_eV": 0.0, "states_at_fermi_level_per_eV_per_atom": 0.58, "unenhanced_sommerfeld_coefficient_mJ_per_K2_per_mol_of_atoms": 1.36, "density_g_per_cm3": 11.41, "volume_Å3_per_atom": 13.64, "magnetic_order": "ferromagnetic", "kind_of_order_is_decided_in_this_method": false, "net_moment_μB_per_formula_unit": 1.32, "formation_energy_with_spin_orbit_eV_per_atom": -0.19, "band_gap_with_spin_orbit_eV": 0.0, "states_at_fermi_level_with_spin_orbit_per_eV_per_atom": 0.59, "dimensions_of_bonding": 3, "is_polar": false, "nearest_neighbours_Å": {"W–C": 2.06, "Y–C": 2.47, "W–Ni": 2.64}, "neighbours": {"Y": "3 C (1 at 2.47, 1 at 2.48 and 1 at 2.49 Å), 8 W at 3.06 to 3.28 Å, 6 Ni at 3.10 to 3.19 Å and 1 Y at 3.19 Å", "W1 and W2": "3 C at 2.06 to 2.13 Å, 3 Ni at 2.64 to 2.71 Å, 5 W at 2.88 to 3.16 Å and 4 Y at 3.06 to 3.28 Å", "Ni1": "4 W (2 at 2.67 and 2 at 2.71 Å), 4 Ni (2 at 2.68 and 2 at 2.69 Å) and 4 Y at 3.12 Å", "Ni2": "4 W (1 at 2.64, 2 at 2.66 and 1 at 2.68 Å), 4 Ni (3 at 2.68 and 1 at 2.69 Å) and 4 Y (2 at 3.10, 1 at 3.11 and 1 at 3.19 Å)", "C1 and C2": "4 W at 2.06 to 2.13 Å and 2 Y at 2.47 to 2.49 Å [CW₄Y₂ octahedron, angles 84 to 100°]"}, "lowest_mixture_of_other_formulas": [{"formula": "Y2W2C3", "space_group": "C2/m", "share_of_atoms": 0.408, "formation_energy_eV_per_atom": -0.426, "structure_is_from": "OQMD"}, {"formula": "YNi5", "space_group": "P6/mmm", "share_of_atoms": 0.3, "formation_energy_eV_per_atom": -0.292, "structure_is_from": "the Materials Project"}, {"formula": "WC", "space_group": "P-6m2", "share_of_atoms": 0.15, "formation_energy_eV_per_atom": -0.177, "structure_is_from": "the Materials Project"}, {"formula": "W", "share_of_atoms": 0.142}], "energy_above_that_mixture_meV_per_atom": 88}, "structure": {"cell": {"a": 9.312, "b": 5.362, "c": 13.488, "beta": 103.54}, "sites": [["Y", "8f", 0.0384, 0.0825, 0.8717], ["W", "8f", 0.1102, 0.4015, 0.0844], ["W", "8f", 0.2294, 0.4218, 0.4157], ["Ni", "4e", 0, 0.4183, 0.25], ["Ni", "8f", 0.2489, 0.1628, 0.2528], ["C", "4c", 0.25, 0.25, 0], ["C", "8f", 0.0862, 0.2585, 0.4999]], "relaxed_in": "r²SCAN", "before_relaxation": {"source": "a calculated one from the Open Quantum Materials Database", "space_group": "C2/c", "cell": {"a": 9.348, "b": 5.394, "c": 13.603, "beta": 103.66}, "sites": [["Y", "8f", 0.0379, 0.0826, 0.8727], ["W", "8f", 0.1108, 0.4018, 0.0838], ["W", "8f", 0.2286, 0.4225, 0.4162], ["Ni", "4e", 0, 0.4171, 0.25], ["Ni", "8f", 0.2484, 0.1628, 0.2526], ["C", "4c", 0.25, 0.25, 0], ["C", "8f", 0.0861, 0.2578, 0.5]]}}, "notes_on_the_results": {"notes": ["Through its 3 C, Y shares edges with 1 Y and 2 W, and corners with 1 Y (Y–C–Y 180°) and 8 W. Through its 3 C, each W shares edges with 1 Y and 2 W, and corners with 4 Y and 5 W (W–C–W 91 to 180°). That count leaves out Ni.", "The formation energy is relative to hcp Y (ferromagnetic in r²SCAN, unlike the real metal; the moments lower that metal by about 40 meV per Y atom), bcc W, ferromagnetic fcc Ni and graphite.", "The magnetic order is undecided, since the lowest states are too close to rank with confidence. DFT often gives a metal weak moments that the real one lacks, so this one's may not be real."]}, "run_times": {"relaxation_and_ground_state": ["The learned potential PET-OMat, first guess at the structure, which DFT may not use (24 atoms): 14 s on 4 vCPUs (Intel Xeon).", "Our DFT code, r²SCAN single point, 28 runs: from 14 s (24 atoms, 300 k-points) to 3.9 min (24 atoms, 120 k-points, spin-polarised, light settings) on 16 vCPUs, summing to 26 min.", "Our DFT code, r²SCAN relaxation, 4 runs: from 35 s (24 atoms, 120 k-points, 5 steps) to 3.9 min (48 atoms, 64 k-points, spin-polarised, 5 steps) on 16 vCPUs, summing to 7.3 min.", "Our DFT code, r²SCAN single point with band energies (24 atoms, 300 k-points, bands at 219 k-points, spin-polarised): 2.5 min on 16 vCPUs (Intel Xeon).", "Our DFT code, r²SCAN single point with density of states (24 atoms, 64 k-points, 512-point k-mesh for the density of states, spin-polarised): 87 s on 16 vCPUs (Intel Xeon).", "Our DFT code, r²SCAN+SOC single point with density of states (24 atoms, 64 k-points, 512-point k-mesh for the density of states): 3.6 min on 16 vCPUs (Intel Xeon).", "Together these used 11 vCPU-hours."]}}